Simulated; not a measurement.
{"formula": "CaSiF6·2H2O", "space_group": "P2_1/c", "property": "Bader charges", "method": {"name": "r²SCAN, with Bader's analysis of the density", "program": "our DFT code", "known_error": "In our tests on over 100 crystals, our DFT code's and VASP's mean charges of an element differed by 0.01 e in the median, and by about 0.3 e at most, in perchlorates, where our DFT code's match a calculation with all the electrons."}, "notes": ["A Bader charge is not an oxidation state: in a salt it's usually smaller, and in an alloy it also counts how the atoms share the space.", "Our own script averages the atoms' charges, and gives any maximum of the density on a bond between two like atoms of a non-metal or metalloid to those atoms.", "The remaining notes are on the crystal's structure and ground state.", "The gap in r²SCAN is typically 20 to 30% too narrow, by our tests."], "structure": {"cell": {"a": 5.68, "b": 9.107, "c": 11.133, "beta": 111.25}, "sites": [["Ca", "4e", 0.2065, 0.1864, 0.0467], ["H", "4e", 0.2322, 0.5978, 0.6762], ["H", "4e", 0.3347, 0.6469, 0.5707], ["H", "4e", 0.3413, 0.6406, 0.9511], ["H", "4e", 0.4721, 0.13, 0.4072], ["Si", "4e", 0.1357, 0.5379, 0.2345], ["O", "4e", 0.2126, 0.5816, 0.5868], ["O", "4e", 0.4754, 0.6931, 0.018], ["F", "4e", 0.0073, 0.6563, 0.3121], ["F", "4e", 0.0274, 0.6408, 0.1001], ["F", "4e", 0.1433, 0.5549, 0.8156], ["F", "4e", 0.2458, 0.0647, 0.8701], ["F", "4e", 0.2629, 0.0835, 0.6604], ["F", "4e", 0.4082, 0.6379, 0.2843]], "relaxed_in": "r²SCAN", "starting_structure": "a calculated one from the Materials Project"}, "values": {"mean_charges_e": {"Ca": 1.72, "H": 0.63, "Si": 3.42, "O": -1.24, "F": -0.87}, "mean_basin_volumes_Å3": {"Ca": 11.5, "H": 1.9, "Si": 2.3, "O": 15.5, "F": 13.6}}, "ground_state": {"method": "r²SCAN", "program": "our DFT code", "energy_above_hull_meV_per_atom": 0, "magnetic_order": "none"}, "run_times": {"this_property": ["Our DFT code, r²SCAN single point with Bader charges (56 atoms, 72 k-points): 32 s on 16 vCPUs (AMD EPYC)."]}}